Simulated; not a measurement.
{"subject": "Diffusion of one Ir adatom on Mo(110) under 3% of biaxial tension", "series": ["Adatoms on Mo(110) under 3% of biaxial tension, in which the adatom changes", "Ir adatoms on Mo(110), under strain, in which the biaxial strain changes"], "substrate": "The cell has Mo₆₄ and one adatom, in 11.22 × 11.22 Å at 109°, and is 22.2 Å high. It was cut from the bcc crystal (a = 3.143 Å in r²SCAN+rVV10), with close-packed rows along x, and its lowest 32 atoms are held. The clean slab was relaxed in each semilocal method, also from one random shake, which found nothing lower by over 0.02 eV. No other reconstruction was tried, whatever the real face does.", "method": {"r²SCAN+rVV10": "Plane-wave PAW in the DFT code, with a cutoff of 570 eV (the middle of a smooth one), 3 × 3 k-points centred on Γ, Gaussian smearing of 0.15 eV extrapolated to zero, and a dipole correction. Sites and saddles were run without spin, unless a test of each found a lower magnetic state. Each site and saddle is converged to 0.03 eV/Å on DFT's own forces, and each saddle's DFT curvature along its path is negative or nearly zero, unless a doubt says otherwise. Forces had an SCF tolerance of 1e-6 eV an atom, which is looser than the default. Each energy had the default, and the program's search for lower electronic states.", "PBEsol": "Converged in the same way at its own lattice constant (-0.4%), with a cutoff of 420 eV. Its points began at r²SCAN+rVV10's, and it had no search of its own for other sites or paths.", "RPBE": "Converged in the same way at its own lattice constant (+1.0%), with a cutoff of 420 eV. Its points began at r²SCAN+rVV10's, and it had no search of its own for other sites or paths.", "search": "The learned potential PET-MAD-S v1.6.0 and then PET-OMat-S v1.0.0, corrected to this case's 8 r²SCAN+rVV10 points, proposed the structures. From 6 unlike places it found 1 site and traced 2 paths between sites, and 1 exchange with one surface atom, of which DFT followed the lowest if it came within about 0.6 eV of the hops. Every energy here is DFT's, but which sites a saddle joins, and the stability of each point in other directions, rest on that corrected potential. An exchange that DFT didn't follow can still end far below the adatom's lowest site.", "left_out": "The energies have no zero-point or thermal part, and no spin–orbit coupling. The cell is neutral, and the surface has no defects but those named."}, "known_errors": ["No measurement on a strained, capped, alloyed or partly covered metal was compared. Against 87 measured barriers on flat faces, mostly of metals, r²SCAN+rVV10's median error is 26% (0.08 eV), more often too high than too low, which misses our mark of 20%. Between cases that share an adatom or a substrate and differ by over 0.1 eV, it has the right order in 169 of 186 pairs, with a mean error of 47% of the mean difference. The measurements have errors too, and those of different laboratories sometimes differ severalfold. On the 67 that all three have, the median errors are 25% in r²SCAN+rVV10, 26% in PBEsol and 19% in RPBE.", "Against 26 measured adsorption energies of metal atoms, nearly all on metals, r²SCAN+rVV10's median error is 26% (0.53 eV; always guessing the measured median gives 15%), and it binds too strongly in 21. That misses our mark of 10%.", "A harder search from other starts, begun on another potential, was made for 24 random cases of this sort. It changed none of 31 barriers by over 0.03 eV, and 2 more had a value in only one of the searches. Rearranged structures are only met by chance, and it met one over 0.1 eV below the usual search's lowest in 1 of those cases. In one its lowest site was 1.6 eV (20%) higher.", "In 15 random cases on flat metals, two more layers with a finer k-mesh and more vacuum changed barriers by a mean of 0.01 eV (2% of their mean size) and at most 0.03 eV, and adsorption energies by a mean of 0.04 eV (1% or less of their mean size) and at most 0.14 eV. In 1 case the larger cell gave no barrier. In one more the two cells' lowest sites were unlike structures, 2.8 eV apart.", "In 11 random cases on flat metals, a wider cell changed barriers by a mean of 0.01 eV (3% of their mean size) and at most 0.07 eV, and adsorption energies by a mean of 0.04 eV (1% of their mean size) and at most 0.11 eV. In one more the two cells' lowest sites were unlike structures, 1.1 eV apart."], "meanings": "An adsorption energy is from the clean slab and the free atom, and is negative where the atom binds. A barrier for hopping is the highest saddle on the lowest route that was found from the adatom's lowest site to a copy of it, less that site's energy. A structure counts as rearranged, and not as a site, if an atom of the slab has left its place, or if the adatom lies over 2 Å below where it would touch the slab from above (by covalent radii).", "energies_eV": {"barrier for hopping, in the easiest direction": {"r²SCAN+rVV10": 0.759, "PBEsol": 0.782, "RPBE": 0.69}, "adsorption energy": {"r²SCAN+rVV10": -7.51, "PBEsol": -8.234, "RPBE": -6.757}}, "agreement_between_methods": ["The barrier for hopping spans 0.092 eV among these 3 methods, or 12% of their mean size.", "The adsorption energy spans 1.477 eV among these 3 methods, or 20% of their mean size.", "They agree on the sign of each energy that more than one of them gives."], "rates_per_second": {"about": "At 25, 100, 250 and 400 °C, for crossing one copy of that saddle from the site that its barrier counts from, by transition-state theory with no tunnelling or recrossing. Every method takes r²SCAN+rVV10's prefactors, which treat the adatom alone, on a held slab, as a quantum harmonic oscillator. The prefactors haven't been checked against measurements, and an error of 0.1 eV in a barrier changes a rate 49-fold at 25 °C and 5.6-fold at 400 °C.", "hopping, in the easiest direction": {"prefactor": "1.1e12, 1.1e12, 1.1e12, 1.1e12 (from vibrations of 1.2, 2.9 and 4.6 THz at the site, and 3.0 and 4.9 THz across the saddle)", "r²SCAN+rVV10": "1.6e-1, 6.1e1, 5.3e4, 2.2e6", "PBEsol": "6.5e-2, 3.0e1, 3.2e4, 1.5e6", "RPBE": "2.3e0, 5.2e2, 2.4e5, 7.4e6", "fastest_over_slowest": "36, 17, 7.7, 4.9"}}, "routes_in_r²SCAN+rVV10": {"barrier for hopping, in the easiest direction": "Routes of this height span the whole plane. On the corrected potential one of them has 1 move, of 2.8 Å, and advances by (-0.9, 2.6) Å."}, "sites_and_saddles_in_r²SCAN+rVV10": {"lowest site": {"place": "a long bridge (the lattice's own site)", "nearest_neighbours_A": "2 Mo at 2.43, 2 Mo at 2.79", "height_over_the_clean_slab's_outermost_atom_A": 1.71, "most_displaced_atom_of_the_slab": "Mo, by 0.15 Å", "adatom's_Bader_charge_e": -0.91, "adatom's_Hirshfeld_moment_muB": 0.0, "change_in_the_work_function_eV": -0.1, "atoms_around_the_adatom_A": "Ir 0.00 0.00 0.00; Mo -1.02 -1.44 -1.67; Mo 1.02 1.44 -1.67; Mo 1.84 -1.29 -1.65; Mo -1.84 1.30 -1.65; Mo 0.00 0.00 -3.78"}, "saddle of the hop": {"energy_over_the_lowest_site_eV": 0.759, "place": "a short bridge", "nearest_neighbours_A": "2 Mo at 2.37", "height_over_the_clean_slab's_outermost_atom_A": 1.79, "most_displaced_atom_of_the_slab": "Mo, by 0.17 Å", "adatom's_Bader_charge_e": -0.86, "adatom's_Hirshfeld_moment_muB": 0.0, "change_in_the_work_function_eV": -0.06, "adatom's_rough_share_of_the_motion_along_the_path": 0.92, "atoms_around_the_adatom_A": "Ir 0.00 0.00 0.00; Mo 1.57 0.00 -1.77; Mo -1.57 0.00 -1.77; Mo -0.44 -2.61 -1.72; Mo 0.44 2.61 -1.72; Mo 2.35 -2.63 -1.76; Mo -2.35 2.63 -1.76; Mo -0.45 1.33 -3.84; Mo 0.45 -1.33 -3.84"}}, "clean_surface": {"work_function_eV": {"r²SCAN+rVV10": 4.62, "PBEsol": 4.6, "RPBE": 4.31}, "top_layer's_d_band_centre_from_the_Fermi_level_eV": {"r²SCAN+rVV10": {"Mo": -0.19}}}, "free_atom": {"moment_muB": {"r²SCAN+rVV10": 3.0, "PBEsol": 3.0, "RPBE": 3.0}}, "run_times": ["r²SCAN+rVV10 relaxation of a bulk metal in the DFT code (1 atoms): 9 s on 8 vCPUs (AMD EPYC).", "r²SCAN+rVV10 relaxation of a clean slab (64 atoms): 474 s on 16 vCPUs (AMD EPYC).", "search for sites and paths on the learned potential PET-MAD-S v1.6.0 (65 atoms): 148 s on 8 vCPUs (AMD EPYC).", "r²SCAN+rVV10 single points that steer the search in the DFT code, 2 runs (65 atoms): 264 to 638 s each on 16 vCPUs (Intel Xeon).", "search for sites and paths on the learned potential PET-OMat-S v1.0.0, corrected to the DFT points so far, 3 runs (65 atoms): 66 to 106 s each on 8 vCPUs (Intel Xeon).", "r²SCAN+rVV10 points that settle a minimum, and its search for lower states, in the DFT code (65 atoms): 2,722 s on 16 vCPUs (Intel Xeon Platinum 8175M).", "r²SCAN+rVV10 points that settle a saddle, and its search for lower states, in the DFT code (65 atoms): 1,592 s on 16 vCPUs (Intel Xeon).", "r²SCAN+rVV10 single point of a clean slab, with the search for lower states, in the DFT code (64 atoms): 708 s on 16 vCPUs (AMD EPYC).", "r²SCAN+rVV10 states of a free atom in the DFT code (1 atoms): 242 s on 8 vCPUs (AMD EPYC).", "r²SCAN+rVV10 single points for the adatom's vibrations in the DFT code, 2 runs (65 atoms): 508 to 565 s each on 16 vCPUs (Intel Xeon, Intel Xeon 6975P-C).", "PBEsol relaxation of a bulk metal in the DFT code (1 atoms): 7 s on 8 vCPUs (AMD EPYC).", "PBEsol relaxation of a clean slab, 2 runs (64 atoms): 24 to 215 s each on 16 vCPUs (AMD EPYC).", "PBEsol single point of a clean slab, with the search for lower states, in the DFT code (64 atoms): 201 s on 16 vCPUs (AMD EPYC).", "PBEsol states of a free atom in the DFT code (1 atoms): 30 s on 8 vCPUs (AMD EPYC).", "PBEsol points that settle a minimum, and its search for lower states, in the DFT code (65 atoms): 347 s on 16 vCPUs (Intel Xeon 6975P-C).", "PBEsol points that settle a saddle, and its search for lower states, in the DFT code (65 atoms): 759 s on 16 vCPUs (Intel Xeon).", "RPBE relaxation of a bulk metal in the DFT code (1 atoms): 7 s on 8 vCPUs (AMD EPYC).", "RPBE relaxation of a clean slab, 2 runs (64 atoms): 21 to 358 s each on 16 vCPUs (AMD EPYC).", "RPBE single point of a clean slab, with the search for lower states, in the DFT code (64 atoms): 297 s on 16 vCPUs (AMD EPYC).", "RPBE states of a free atom in the DFT code (1 atoms): 49 s on 8 vCPUs (AMD EPYC).", "RPBE points that settle a minimum, and its search for lower states, in the DFT code (65 atoms): 445 s on 16 vCPUs (Intel Xeon).", "RPBE points that settle a saddle, and its search for lower states, in the DFT code (65 atoms): 538 s on 16 vCPUs (Intel Xeon)."]}